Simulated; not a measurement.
{"formula": "BaIrSbO6", "space_group": "P312", "property": "magnetic ordering temperature, exchange couplings and magnons", "method": {"name": "r²SCAN fit to collinear orders' energies, with a classical Monte Carlo", "program": "The DFT code and UppASD 6.0.2", "known_error": "On insulators in our tests, it came within a quarter of the measured ordering temperature for 8 of 17, and was mostly too high."}, "notes": ["The couplings are from the energies of collinear orders, with the relaxed crystal held. 16 runs were made, in cells of up to 36 atoms. The k-meshes have 32 to 75 points.", "The magnons are from linear spin-wave theory without anisotropy.", "The Curie–Weiss temperature is much rougher than an ordering temperature, and can have the wrong sign where couplings compete.", "A coupling's neighbours are the number of such pairs that an atom of its first site has, on average.", "With the same couplings, quantum spins S would have mean-field and Curie–Weiss temperatures (S + 1)/S times as large as these classical ones.", "The values leave out spin–orbit coupling.", "The remaining notes are on the crystal's structure and ground state.", "The ground state's two gaps alone don't show whether spin–orbit coupling has inverted the bands.", "With spin–orbit coupling a gap in r²SCAN is usually too narrow, unless the bands are inverted, so it needn't be nearer the real one than the gap without.", "The magnetic orders were compared without spin–orbit coupling, which is strong on Ir, and can change which is lowest.", "r²SCAN can choose the wrong magnetic order, or give one to a crystal that really has none."], "caution": "The crystal's structure or ground state is in some doubt; see the notes after the results.", "structure": {"cell": {"a": 5.304, "c": 5.761}, "sites": [["Ba", "1a", 0, 0, 0], ["Ir", "1d", "1/3", "2/3", 0.5], ["Sb", "1f", "2/3", "1/3", 0.5], ["O", "6l", 0.0047, 0.3886, 0.3073]], "relaxed_in": "r²SCAN", "starting_structure": "a calculated one from the Alexandria database"}, "values": {"neel_temperature_K": 52, "mean_field_temperature_K": 69, "curie_weiss_temperature_K": 40, "model_keeps_the_order": true, "magnon_bandwidth_meV": 25, "fastest_magnon_speed_km_per_s": 4.5, "slowest_magnon_speed_km_per_s": 3.2, "mean_spins_with_what_they_induce_μB": {"Ir": 2.0}, "chief_couplings": [{"pair": "Ir–Ir", "distance_Å": 5.3, "neighbours": 6, "spins": "parallel", "J_meV": 2.39}, {"pair": "Ir–Ir", "distance_Å": 5.76, "neighbours": 2, "spins": "opposed", "J_meV": 0.06}, {"pair": "Ir–Ir", "distance_Å": 7.83, "neighbours": 6, "spins": "opposed", "J_meV": -0.57}, {"pair": "Ir–Ir", "distance_Å": 7.83, "neighbours": 6, "spins": "opposed", "J_meV": -0.06}, {"pair": "Ir–Ir", "distance_Å": 9.19, "neighbours": 6, "spins": "parallel", "J_meV": -0.05}]}, "ground_state": {"method": "r²SCAN", "program": "dft", "energy_above_hull_meV_per_atom": 39, "magnetic_order": "antiferromagnetic"}, "notes_on_the_results": {"notes": ["They are fitted to E = −Σ J e·e over pairs of unit vectors, so a positive J favours parallel spins. There are 5 couplings, out to 9.2 Å, which take in those of longer bonds. The fit misses the energies by 0.04 meV per spin, where those energies span 12 meV per spin.", "All of one atom's couplings add up to: Ir +17.7 meV. In such a sum each counts as positive where it favours this order. In the model, parallel spins lie 3.7 meV per spin above this order, with the structure held.", "In the model this order is stable against every small turn, so no spiral, canting or other order lies lower.", "The remaining notes are on the crystal's structure and ground state.", "Without a U, the gap in r²SCAN of a compound with moments on an open d shell can be several times too narrow.", "By the formula's charges, its Ir has four 5d electrons, and in an octahedron spin–orbit coupling usually leaves such an ion with no moment (J = 0). So the real crystal may well have no moments on Ir, and no order of them. In our tests K₂OsBr₆ and Ba₂YIrO₆ kept their moments even with the coupling, though both are really non-magnetic (Warzanowski et al., doi:10.1103/PhysRevB.108.125120, 2023; and Hammerath et al., arXiv:1707.06027, 2017)."]}, "run_times": {"this_property": ["r²SCAN single point, 2 runs (18 atoms, 75 k-points, spin-polarised): 29 to 33 s each on 4 vCPUs (AMD EPYC).", "r²SCAN single point, 14 runs (spin-polarised): from 14 s (18 atoms, 72 k-points) to 37 s (36 atoms, 32 k-points) on 16 vCPUs (AMD EPYC), summing to 6.4 min.", "UppASD, classical Heisenberg Monte Carlo temperature scan with the model's ground state and spin waves (2 spins and 26 couplings per cell, supercells of some thousands of spins): 18 s on 16 vCPUs (Intel Xeon).", "Together these used 1.9 vCPU-hours."]}}